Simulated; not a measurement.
{"series": "Reduction of M(VII) with only water's ligands, at a net charge of 0, to M(VI), with a proton for each electron", "what_changes": "the element M", "about": "These values are gathered from the members' own records, and the series may have further members that aren't given here. A pair of members is compared in the methods that have both. The methods disagree on it if two put it in opposite orders, each by more than any stated margin, and it's otherwise too close to tell if one is within that margin. Signs are counted likewise. A percentage is null where the mean size is within the margin. Agreement between methods doesn't show that they're right.", "quantities": [{"quantity": "standard potential against the hydrogen electrode, in V, with no outer waters", "methods_and_checks": ["Single points in def2-TZVPD and SMD water, with any CCSD(T) in a local approximation (DLPNO) and near its basis limit, on B3LYP-D4's structures and vibrations of the lowest forms that a learned potential proposed, at 25 °C. Each species' form was chosen by ωB97M-V, allowing for outer waters, and so needn't be its lowest without them, or in another method. Against 76 potentials that were measured, or follow from measured constants, ωB97M-V's values with no outer waters were 0.47 V off on average (83% of their mean size), with a mean error of +0.43. The other methods' average misses were: PBE0-D3(BJ) 0.36, r²SCAN-D4 0.27, LC-ωPBE-D3(BJ) 0.44, CCSD(T) 0.29 (on 12). Between like-charged cases that differ only in the ion or the ligand, the 104 changes were off by 29% of their measured mean size, and 99% of the 83 of 0.2 V or more had the right sign. Within one oxidation state, the 46 changes were off by 18% of their measured mean size, and 100% of the 35 of 0.2 V or more had the right sign. The check of ωB97M-V, whose marks were 0.3 V, 50% and 85%, was missed."], "members": [{"member": "Mn", "note": "[MnO₃(OH)] + H⁺ + e⁻ ⇌ [MnO₂(OH)₂].", "ωB97M-V": 2.03, "PBE0-D3(BJ)": 1.88, "r²SCAN-D4": 1.25, "LC-ωPBE-D3(BJ)": 1.96}, {"member": "Ru", "note": "[RuO₃(OH)(H₂O)] + H⁺ + e⁻ ⇌ [RuO(OH)₄]. Its record lists a doubt.", "ωB97M-V": 2.01, "PBE0-D3(BJ)": 1.74, "r²SCAN-D4": 1.35, "LC-ωPBE-D3(BJ)": 1.99}], "agreement": {"margin": 0.05, "all methods": {"on_each_member's_sign": {"agree": 2, "disagree": 0}, "on_each_pair's_order": {"agree": 0, "disagree": 1}}, "PBE0-D3(BJ) against ωB97M-V": {"on_each_member's_sign": {"agree": 2, "disagree": 0}, "on_each_pair's_order": {"agree": 0, "disagree": 0, "too_close_to_tell": 1}, "mean_difference": -0.21, "mean_absolute_difference_as_percent_of_the_mean_size": 10.4, "mean_absolute_difference_in_changes_between_members_as_percent_of_their_mean_size": null}, "r²SCAN-D4 against ωB97M-V": {"on_each_member's_sign": {"agree": 2, "disagree": 0}, "on_each_pair's_order": {"agree": 0, "disagree": 0, "too_close_to_tell": 1}, "mean_difference": -0.72, "mean_absolute_difference_as_percent_of_the_mean_size": 35.6, "mean_absolute_difference_in_changes_between_members_as_percent_of_their_mean_size": null}, "LC-ωPBE-D3(BJ) against ωB97M-V": {"on_each_member's_sign": {"agree": 2, "disagree": 0}, "on_each_pair's_order": {"agree": 0, "disagree": 0, "too_close_to_tell": 1}, "mean_difference": -0.045, "mean_absolute_difference_as_percent_of_the_mean_size": 2.2, "mean_absolute_difference_in_changes_between_members_as_percent_of_their_mean_size": null}}}]}